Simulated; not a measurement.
{"step": "AlClI3* → AlI3* + Cl*", "face": "NiAl(110)", "about": "Part of a network of reactions for the thermal atomic layer deposition of NiAl on itself. The slab was cut from the crystal at rev-vdW-DF2's lattice (a = 2.881 Å), and is 6.2 Å thick, with its lowest 50% of atoms held and Al and Ni outermost. In rev-vdW-DF2 it had the lowest surface energy of 8 endings of 5 low-index faces that aren't polar, each in its smallest cell, at chemical potentials midway between those of the film's equilibria with its two neighbouring solids. In rev-vdW-DF2's tests of this slab with Cl, CO and an adatom, a finer k-mesh than the energies' moved an energy of adsorption by up to 0.02 eV (1.2%), a wider cell (where the site was the same) by 0.01 eV (1.1%), and more held layers by 0.04 eV (2.9%), where the percentages are of those energies' mean size.", "method": "Plane-wave PAW DFT in our DFT code. rev-vdW-DF2 made the structures and vibrations, from starts that learned potentials proposed, and r²SCAN+rVV10, optB88-vdW and RPBE are single points on those structures. optB88-vdW is close kin to rev-vdW-DF2, so their agreement shows little, and RPBE has no dispersion, so it binds large fragments too weakly. A star marks what is adsorbed. Each fragment is alone in its cell on a clean face, where a film that grows is crowded and rough. Energies are electronic, with no zero-point energy unless they say so. The slab is Al32Ni32, with its lowest 32 atoms held, in a cell of 0.94 nm² by 22.5 Å, with a dipole correction. Its k-mesh is 2×2 shifted for structures and 3×3 for energies, which are extrapolated from a Gaussian smearing of 0.2 eV. Each energy had a search for lower electronic states. rev-vdW-DF2's also tested for a magnet, and the other methods have spin only where it found one. Wavenumbers are with the slab held still, so by the reduced mass the stretch of a bond to one of its atoms is too low, by up to about half where that atom is much the lighter. Reactants and products are each at their lowest found, and apart, from runs that aren't among those timed here. For a metal complex that any cycle doses, a whole silane, H2, O2, O3 and N2O, that is only among the forms in which it lands from the gas. Atoms count as bonded within 1.22 times the sum of their covalent radii plus 0.1 Å, and hollows of different stacking aren't told apart.", "search": "The learned potential PET-MAD began 18 scans and 40 guesses with the bonds half made, and refined the lowest, which it also tried at 24 other places. Another learned potential climbed from 32 copies of the lowest tops. DFT tried 1 of the lowest paths, and a lower one may exist. Moves between sites and conformers are taken to be faster than the step. One calculator jumped between all these structures, which is the likely cause of any warning on its trajectory's energy.", "known_errors": ["Against 15 barriers of small molecules on Ru, Rh, Ir and NiAl, derived from measurements (three are those of functionals that match molecular beams, one of them RPBE), the mean absolute error was 0.41 eV (46% of the mean size) in rev-vdW-DF2, 0.50 (55%) in r²SCAN+rVV10, 0.35 (39%) in optB88-vdW and 0.16 (18%) in RPBE. On average rev-vdW-DF2 put the 7 from the gas 0.56 eV (77%) too low, the 5 splittings on the surface 0.29 eV (31%) too low and the 3 recombinations 0.28 eV (22%) too high. In rev-vdW-DF2, 29 differences between them of over 0.2 eV (0.87 on average) were 58% off, and 86% had the right sign. So rev-vdW-DF2 missed our pass mark (0.2 eV and 25%, with differences under 50% off and 85% right in sign). RPBE met it. Trends between faces are barely tested. No measured case had a halogen, a precursor or a large ligand, or was on Mo or a silicide.", "In all 26 whole reactions that were checked against tabulated enthalpies (of metal halides, carbonyls and RuO₄), all four methods put the way from the gaseous precursor to the film too far uphill, by a mean 1.6 to 1.9 eV a molecule (47% to 57% of the mean size). Their spread doesn't show this error, and how it's shared among the steps is unknown.", "A random 162 steps were searched again on PET-MAD alone, about three times as hard and from another seed. In rev-vdW-DF2 its top was over 0.1 eV lower (about 14% of a typical barrier) in 24, and that much higher in 11. Only 10 of the lower ones were converged saddles that lead to the products, and those were at most 0.5 eV lower.", "As a test of the program alone, VASP made r²SCAN+rVV10 single points on the same structures for 1099 steps of smaller fragments without spin. Its barriers differed from our DFT code's by a mean 0.004 eV (0.6% of their mean size), and by at most 0.03."], "outcome": "In DFT a rough band between a minimum of the reactants and one of the products showed no saddle above both, so the top is the highest minimum on it.", "top_above_the_reactants_eV": {"rev-vdW-DF2": 0.7, "r²SCAN+rVV10": 0.69, "optB88-vdW": 0.73, "RPBE": 0.74, "range": "0.05 eV, 7% of their mean size (0.04 eV without RPBE)"}, "reaction_energy_eV": {"rev-vdW-DF2": 0.47, "r²SCAN+rVV10": 0.6, "optB88-vdW": 0.37, "RPBE": 0.32, "range": "0.28 eV, 64% of their mean size (0.23 eV without RPBE)", "signs": "agree"}, "rates": {"about": "By transition-state theory, at kT/h over the highest in free energy of the top and the two sides, with no tunnelling, diffusion or count of equivalent paths. Where two fragments meet, a constant is per site, and is to be multiplied by both coverages. The adsorbate's atoms vibrate harmonically on a rigid slab, with imaginary modes and those under 50 cm⁻¹ raised to that, which understates the entropy of what is loosely bound.", "°C": [200, 300, 400], "forward": {"rev-vdW-DF2_zero_point_change_to_the_top_eV": -0.01, "rev-vdW-DF2_prefactor_over_the_top_at_300_°C_per_s": "2.1e+13", "log10_rate_constant_per_s": {"rev-vdW-DF2": [5.8, 7.2, 8.2], "r²SCAN+rVV10": [6.0, 7.4, 8.3], "optB88-vdW": [5.6, 7.0, 8.0], "RPBE": [5.5, 6.9, 8.0], "range": [0.5, 0.5, 0.3], "range_without_RPBE": [0.4, 0.4, 0.3]}}, "backward": {"rev-vdW-DF2_zero_point_change_to_the_top_eV": -0.01, "rev-vdW-DF2_prefactor_over_the_top_at_300_°C_per_s": "1.7e+13", "log10_rate_constant_per_s": {"rev-vdW-DF2": [10.7, 11.2, 11.6], "r²SCAN+rVV10": [12.3, 12.5, 12.7], "optB88-vdW": [9.4, 10.1, 10.7], "RPBE": [8.8, 9.6, 10.2], "range": [3.5, 2.9, 2.5], "range_without_RPBE": [2.9, 2.4, 2.0]}}}, "in_rev-vdW-DF2": {"apart": {"AlClI3*": "Al to 2 Al and 2 Ni; I to 2 Al and 2 Ni (×2); I to 1 Al", "AlI3*": "Al to 2 Al and 1 Ni; I to 1 Al (×2); I to 1 Ni", "Cl*": "Cl to 1 Al and 2 Ni"}, "along_the_path": {"before": {"eV_against_the_top_on_the_structures_mesh": -0.71, "parting_Al1–Cl2_Å": 2.15, "bonded": "Al to 2 Al and 2 Ni; I to 2 Al and 2 Ni (×2); I to 1 Al"}, "top": {"eV_against_the_top_on_the_structures_mesh": 0.0, "parting_Al1–Cl2_Å": 3.64, "bonded": "Al to 2 Al and 2 Ni; Cl to 1 Al and 2 Ni; I to 1 Al and 2 Ni (×2)"}, "after": {"eV_against_the_top_on_the_structures_mesh": 0.0, "parting_Al1–Cl2_Å": 3.64, "bonded": "Al to 2 Al and 2 Ni; Cl to 1 Al and 2 Ni; I to 1 Al and 2 Ni (×2)"}}, "at_the_top": {"bonds_to_the_slab_Å": {"Al1–Ni(s)": [2.38, 2.39], "Al1–Al(s)": [2.7, 2.95], "Cl2–Al(s)": [2.33], "Cl2–Ni(s)": [2.56, 2.59], "I3–Ni(s)": [2.62, 2.83], "I3–Al(s)": [2.86], "I5–Ni(s)": [2.63, 2.89], "I5–Al(s)": [2.85]}, "own_bonds_Å": {"Al1–I4": 2.5}, "bader_charge_e": -0.88, "bader_charges_e": {"Al1": 1.3, "Cl2": -0.71, "I3": -0.39, "I4": -0.68, "I5": -0.4}, "work_function_eV": {"clean": 4.89, "with_it": 4.67}, "d_band_centre_of_the_bonded_atoms_when_clean_eV": -1.53, "largest_move_of_a_slab_atom_Å": 0.17, "wavenumbers_cm-1": "17 27 34 40 48 52 62 75 91 100 105 139 165 214 410", "structure_Å": "Al1 0.00 0.00 1.87; Cl2 2.97 -2.11 1.84; I3 -1.36 -2.96 2.19; I4 -0.21 0.13 4.36; I5 2.37 2.23 2.20; Al(s) -1.59 1.10 -0.01; Al(s) 1.82 -1.32 -0.03; Ni(s) 0.98 1.03 -0.03; Ni(s) -0.67 -1.31 -0.01; Ni(s) 2.67 -3.72 -0.17; Ni(s) 4.36 -1.32 -0.16; Al(s) 0.21 -3.74 -0.08; Ni(s) -2.35 -3.66 -0.14; Al(s) 3.57 1.02 -0.08; Ni(s) 2.64 3.40 -0.14"}}, "run_times": ["a search for a fragment's poses with the learned potential PET-MAD (69 atoms): 654 s on 16 vCPUs (AMD EPYC).", "a search for a step's saddles with the learned potential PET-MAD (69 atoms): 915 s on 16 vCPUs (AMD EPYC).", "rev-vdW-DF2 search for a saddle and its ends in our DFT code, with the learned potential PET-MAD choosing the steps (69 atoms): 992 s on 16 vCPUs (AMD EPYC).", "rev-vdW-DF2 relaxation of a slab in our DFT code (64 atoms): 23 s on 16 vCPUs (AMD EPYC).", "rev-vdW-DF2 single point on a slab in our DFT code, with a search for lower electronic states, 3 runs (64 to 69 atoms): 11 to 299 s each on 16 vCPUs (AMD EPYC).", "r²SCAN+rVV10 single point on a slab in our DFT code, with a search for lower electronic states, 2 runs (64 to 69 atoms): 71 to 137 s each on 16 vCPUs (AMD EPYC).", "optB88-vdW single point on a slab in our DFT code, with a search for lower electronic states, 2 runs (64 to 69 atoms): 18 to 44 s each on 16 vCPUs (AMD EPYC).", "RPBE single point on a slab in our DFT code, with a search for lower electronic states, 2 runs (64 to 69 atoms): 17 to 42 s each on 16 vCPUs (AMD EPYC).", "searches for saddles and their ends with a learned potential, and not DFT (69 atoms): 22 s on one shared H100.", "rev-vdW-DF2 force constants of an adsorbate by finite differences in our DFT code (69 atoms): 427 s on 16 vCPUs (AMD EPYC)."]}